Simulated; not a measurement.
{"formula": "K2CuTaS4", "space_group": "Fddd", "property": "orbital make-up of the electronic states", "method": {"name": "r²SCAN+rVV10, with Löwdin's projections of the states", "program": "our DFT code", "known_error": "In our tests on 61 crystals, our DFT code and VASP agreed within 0.05 eV on a centre and 1 point on a share nine times in ten, but another choice of orbitals often changes a share by 10 to 60% of itself, and typically moves a centre by 0.1 eV, or by 0.3 for an early metal's d and 0.7 for a metal's p."}, "notes": ["Our DFT code projects the states on free atoms' orbitals, made orthogonal by Löwdin's method, and our own script averages over energy, so counts and shares are approximate.", "A shell's centre is the mean energy of the middle 80% of its filled states, over all its element's atoms, and its marks are the means around their 10% and 90% points. Its count includes its share of the bonds, so a formally empty shell has one too.", "Energies are from the valence-band top, and states are counted down to −12 eV, or −17 for K 3p, Ta 5d and S 3p. A shell may have gaps between its marks, so its centre is a mean and needn't be a level. Weight in a distant band can pull a mark far out, and the centre too.", "The shares of the highest filled and the lowest empty state are means over any states that are degenerate with them. Those within 0.3 eV can differ, since a flatter band nearby can outweigh that state.", "The rest of the states lies in shells that aren't named, such as most elements' outer s, or in no orbital, as between the atoms. Most metals' empty p shells aren't projected on, so their neighbours' counts and shares take in part of that weight.", "These states are calculated without spin–orbit coupling, which would split Ta 5d.", "The remaining notes are on the crystal's structure and ground state.", "r²SCAN+rVV10 puts Cu's and Ag's filled d levels too high, so such a compound's gap is typically 0.6 to 1.1 eV too narrow, and can close."], "values": {"filled_shells": {"K 3p": {"electrons_per_atom": 6.0, "centre_eV": -13.48, "lower_mark_eV": -13.6, "upper_mark_eV": -13.3}, "Cu 3d": {"electrons_per_atom": 9.7, "centre_eV": -1.75, "lower_mark_eV": -3.4, "upper_mark_eV": -0.4}, "Ta 5d": {"electrons_per_atom": 3.8, "centre_eV": null, "lower_mark_eV": null, "upper_mark_eV": -1.2}, "S 3p": {"electrons_per_atom": 4.8, "centre_eV": -2.47, "lower_mark_eV": -4.0, "upper_mark_eV": -0.5}}, "shares_within_0.3_eV_of_the_valence_band_top_percent": {"S 3p": 61, "Cu 3d": 35, "Ta 5d": 2, "the rest": 3}, "shares_within_0.3_eV_of_the_conduction_band_bottom_percent": {"Ta 5d": 54, "S 3p": 27, "Cu 3d": 3, "the rest": 17}, "shares_of_the_highest_filled_state_percent": {"S 3p": 65, "Cu 3d": 33, "the rest": 2}, "shares_of_the_lowest_empty_state_percent": {"Ta 5d": 62, "S 3p": 22, "Cu 3d": 1, "the rest": 16}}, "structure": {"origin_choice": 2, "cell": {"a": 5.527, "b": 12.98, "c": 22.885}, "sites": [["K", "16g", 0.125, 0.125, 0.446], ["Cu", "8a", 0.125, 0.125, 0.125], ["Ta", "8b", 0.125, 0.125, 0.625], ["S", "32h", 0.1176, 0.2734, 0.9313]], "relaxed_in": "r²SCAN+rVV10", "starting_structure": "a calculated one, made by putting other elements into a structure from the Materials Project or the Crystallography Open Database and relaxing it with the learned potential PET-OMat"}, "ground_state": {"method": "r²SCAN+rVV10", "program": "our DFT code", "energy_above_hull_meV_per_atom": 0, "magnetic_order": "none"}, "notes_on_the_results": {"notes": ["Part of Ta 5d lies far down, among the s bands, which pull its lower mark down to −9.2 eV, and can pull its centre too, which comes out at −3.22 eV, so neither is given as a value.", "The highest energy at which K 3p holds most of the states is −13.39 eV, and the next band begins 0.30 eV above that."]}, "run_times": {"this_property": ["Our DFT code, r²SCAN+rVV10 single point with density of states (16 atoms, 5×5×5 k-mesh, 11×11×11 k-mesh for the density of states): 1.7 min on 16 vCPUs (Intel Xeon)."]}}